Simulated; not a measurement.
{"formula": "ScAgIn", "space_group": "P6_3/mmc", "property": "plasma frequency and Fermi velocity", "method": {"name": "r²SCAN", "program": "The DFT code and BoltzTraP2 26.3.1", "known_error": "In our tests on 28 metals, its plasma frequencies missed the measured ones by 13% in the median and were mostly too high, most of all in the magnets Fe and FeSn, at 1.7 and 2.6 times the measured."}, "notes": ["BoltzTraP2 interpolated the bands from 144 irreducible k-points. The sums over the Fermi surface are at 300 K, without spin–orbit coupling. The plasma frequency is Drude's, unscreened. All electrons are taken to have one mean free path λ, which isn't calculated. Correlations that make electrons heavier are left out.", "These are the figures of the magnetic order that is given, and can change much with that order."], "caution": "The crystal's structure or ground state is in some doubt; see the notes after the results.", "values": {"plasma_frequency_eV": 4.87, "rms_fermi_velocity_1e5_m_per_s": 5.62, "resistivity_times_mean_free_path_1e-16_ohm_m2": 12.8, "lowest_plasma_frequency_eV": 3.9, "highest_plasma_frequency_eV": 6.38, "resistivity_times_mean_free_path_along_best_axis_1e-16_ohm_m2": 8.02, "resistivity_times_mean_free_path_along_worst_axis_1e-16_ohm_m2": 18.1, "spin_polarisation_of_current_percent": 0}, "structure": {"cell": {"a": 4.742, "c": 6.37}, "sites": [["Sc", "2a", 0, 0, 0], ["Ag", "2c", "1/3", "2/3", 0.25], ["In", "2d", "1/3", "2/3", 0.75]], "relaxed_in": "r²SCAN", "starting_structure": "a calculated one, made by putting other elements into a structure from the Materials Project or the Crystallography Open Database and relaxing it with the learned potential PET-OMat"}, "ground_state": {"method": "r²SCAN", "program": "dft", "energy_above_hull_meV_per_atom": 24, "magnetic_order": "ferromagnetic"}, "notes_on_the_results": {"notes": ["The plasma frequency is 3.90 eV in the ab plane and 6.38 along c, with a root mean square of 4.87.", "The resistivity times λ is 18.1 × 10⁻¹⁶ Ω m² in the ab plane and 8.02 along c, with a harmonic mean of 12.8.", "The mean plasma frequency is 3.45 eV for the majority spin and 3.44 eV for the minority spin, which add in squares. In these sums the two spins have 0.42 and 0.17 states per eV and atom, with root-mean-square velocities of 4.71 and 7.40 × 10⁵ m/s. With one relaxation time, the current's spin polarisation is 0%.", "The remaining notes are on the crystal's structure and ground state.", "Another structure of this formula, one from OQMD in space group P-62m, lies 15 meV per atom below the crystal.", "DFT often gives a metal weak moments that the real one lacks, so this one's may not be real."]}, "run_times": {"this_property": ["r²SCAN single point with band energies (6 atoms, 864 k-points, bands at 70 k-points, spin-polarised): 35 s on 4 vCPUs (Intel Xeon).", "r²SCAN single point with band energies, 2 runs (6 atoms, 864 k-points, spin-polarised): 10 s (bands at 320 k-points) and 11 s (bands at 144 k-points) on 16 vCPUs (AMD EPYC).", "BoltzTraP2, band interpolation and Boltzmann transport, 2 runs (6 atoms, 14 bands): 10 s (70 irreducible k-points) and 10 s (144 irreducible k-points) on 4 vCPUs (AMD EPYC).", "Together these used 9.3 vCPU-minutes."]}}